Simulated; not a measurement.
{"formula": "Mg0.875V0.125S", "space_group": "Fm-3m", "property": "random alloy", "of": {"alloy": "Mg1-xVxS", "x": 0.125}, "method": {"name": "r²SCAN on a special quasirandom cell of 64 atoms, at 0 K and without the entropy of mixing; the gap is HSE06's without spin–orbit coupling, from that cell's highest filled level to its lowest empty one", "program": "The DFT code, and icet 4.0 for the arrangement", "known_error": "In our tests on 44 magnetic insulators of 3d metals, HSE06 missed the measured gap, mostly an edge of absorption, by 0.7 eV on average, and was usually too wide."}, "notes": ["The gap is that of one small arrangement, whose outermost levels may lie on a few atoms, so it can differ in a larger cell.", "The cell's spins were started in the antiferromagnetic order that was found for VS. No other start was tried, so a lower state may exist, and a real alloy's spins may be disordered. The mixing energy is taken from each end member's own lowest state, which for MgS has no moments.", "Without a U, r²SCAN's gap in a compound with moments on an open d shell can be several times too narrow, or missing.", "r²SCAN can choose the wrong magnetic order for an end member, or give one to a crystal that really has none.", "The cell holds only 4 V atoms, so it is a rough stand-in for a random alloy.", "The distances are means over each shared site's 6 nearest atoms.", "The formation energy is relative to hcp Mg, bcc V and orthorhombic S₈."], "values": {"band_gap_eV": 2.85, "mixing_energy_meV_per_atom": 3.7, "interaction_parameter_eV_per_shared_site": 0.068, "formation_energy_eV_per_atom": -1.615, "net_spin_moment_μB_per_atom": 0.0, "mean_sizes_of_spin_moments_in_atomic_spheres_μB": {"V": 2.44}, "density_g_per_cm3": 2.84, "volume_Å3_per_atom": 17.43, "volume_above_vegards_law_percent": 0.2, "mean_nearest_neighbour_distances_Å": {"Mg–S": 2.6, "V–S": 2.57}}, "structure": {"cell": {"a": 5.186}, "sites": [[{"Mg": 0.875, "V": 0.125}, "4a", 0, 0, 0], ["S", "4b", 0.5, 0.5, 0.5]], "relaxed_in": "r²SCAN", "starting_structure": "one between the relaxed MgS and VS, both begun in the structure of MgS, which is a measured one from the Crystallography Open Database"}, "ground_state": {"method": "r²SCAN", "program": "dft", "energy_above_hull_meV_per_atom": 18}, "notes_on_the_results": {"notes": ["Among measured and predicted phases the hull is of MgS (Fm-3m) and VS (P6_3/mmc), and lies 14 meV per atom below the end members in this structure, from which the mixing energy is taken.", "The search for the arrangement kept half of the V atoms on the sites of each direction of spin, as a random alloy has them on average.", "The structure is the supercell's average, in MgS's symmetry, and the atoms lie up to 0.06 Å from its sites. A learned potential took the relaxation's first steps, and DFT finished it."]}, "run_times": {"this_property": ["r²SCAN single point, 2 runs (2 atoms): 4 s (6×6×6 k-mesh, spin-polarised) and 5 s (1,024 k-points) on 4 vCPUs (Intel Xeon).", "r²SCAN single point (64 atoms, 36 k-points, spin-polarised): 2.2 min on 16 vCPUs (Intel Xeon).", "r²SCAN relaxation (2 atoms, 6×6×6 k-mesh, 4 steps): 3 s on 4 vCPUs (Intel Xeon).", "r²SCAN relaxation (64 atoms, 16 k-points, spin-polarised, 5 steps): 2.0 min on 16 vCPUs (Intel Xeon).", "r²SCAN single point with band energies, 3 runs (2 atoms, 6×6×6 k-mesh): from 3 s (bands at 18 k-points) to 4 s (bands at 68 k-points) on 4 vCPUs (Intel Xeon), summing to 10 s.", "r²SCAN single point with band energies, 2 runs (64 atoms, 36 k-points, spin-polarised): 9.2 min (bands at 15 k-points) and 11 min (bands at 44 k-points) on 16 vCPUs (Intel Xeon).", "The learned potential PET-OMat, first guess at the structure, which DFT may not use (2 atoms): 11 s on 4 vCPUs (AMD EPYC).", "r²SCAN single point, 22 runs: from 3 s (2 atoms, 7×7×7 k-mesh, light settings) to 29 s (8 atoms, 432 k-points, spin-polarised) on 4 vCPUs, summing to 3.0 min.", "r²SCAN relaxation, 4 runs (spin-polarised): from 6 s (2 atoms, 6×6×6 k-mesh, 4 steps) to 19 s (2 atoms, 14×14×14 k-mesh, 5 steps) on 4 vCPUs, summing to 41 s.", "r²SCAN relaxation (8 atoms, 140 k-points, spin-polarised, 7 steps): 15 s on 16 vCPUs (Intel Xeon).", "r²SCAN single point with band energies, 2 runs (8 atoms, 432 k-points, spin-polarised): 10 s (bands at 42 k-points) and 15 s (bands at 193 k-points) on 16 vCPUs (Intel Xeon).", "r²SCAN single point with band energies (8 atoms, 432 k-points, bands at 10 k-points, spin-polarised): 31 s on 4 vCPUs (Intel Xeon).", "The learned potential PET-OMat, relaxations of the shaken end members, with the choice of their supercell (64 atoms): 65 s on 4 vCPUs (Intel Xeon).", "icet and the learned potential PET-OMat, search for a special quasirandom structure, and its relaxation to start DFT from, 2 runs (64 atoms): 21 to 36 s each on 4 vCPUs.", "HSE06 single point with band energies (64 atoms, 4 k-points, bands at 1 k-point, spin-polarised): 4.0 min on 32 vCPUs (Intel Xeon).", "Together these used 9.2 vCPU-hours.", "Its runs, timed or not, include those on its pure end members."]}}